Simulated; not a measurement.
{"formula": "Eu4Ge3Si", "space_group": "Pmm2", "property": "band gap", "method": {"name": "HSE06, without phonons or spin–orbit coupling", "program": "dft", "known_error": "In our tests HSE06 closed several narrow gaps, of up to 0.3 eV, and an optical one of 0.75 eV. A zero can also be false where the real crystal has a lower symmetry."}, "notes": ["The remaining notes are on the crystal's structure and ground state.", "r²SCAN puts Eu's filled 4f levels too high, which narrows the gap of a compound of divalent Eu or closes it, and its volume can be 5% too small.", "r²SCAN can choose the wrong magnetic order in a metal."], "structure": {"cell": {"a": 4.026, "b": 4.606, "c": 11.146}, "sites": [["Eu", "1a", 0, 0, 0], ["Eu", "1b", 0, 0.5, 0.4997], ["Eu", "1c", 0.5, 0, 0.2791], ["Eu", "1d", 0.5, 0.5, 0.7824], ["Ge", "1a", 0, 0, 0.7124], ["Ge", "1b", 0, 0.5, 0.2092], ["Ge", "1c", 0.5, 0, 0.5675], ["Si", "1d", 0.5, 0.5, 0.0715]], "relaxed_in": "r²SCAN", "starting_structure": "a guess, made by putting other elements into another crystal's structure, and relaxing or resizing it with learned potentials"}, "values": {"band_gap_eV": 0.0}, "ground_state": {"method": "r²SCAN", "program": "dft", "energy_above_hull_meV_per_atom": 4, "band_gap_eV": 0.0, "magnetic_order": "ferromagnetic"}, "notes_on_the_results": {"notes": ["Neither spin has a gap at the Fermi level in HSE06."]}, "run_times": {"this_property": ["HSE06 single point with band energies, 2 runs (8 atoms, 72 k-points, bands at 8 k-points, spin-polarised): 51 s to 1.9 min each on 16 vCPUs.", "PBEsol+U single point, 2 runs (8 atoms, 18 k-points, spin-polarised): 15 to 17 s each on 4 vCPUs (Intel Xeon).", "PBEsol+U search for the lowest filling of the orbitals (8 atoms, 18 k-points, spin-polarised, light settings): 60 s on 4 vCPUs (Intel Xeon).", "Together these used 50 vCPU-minutes."]}}